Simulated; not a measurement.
{"formula": "EuI2", "space_group": "Pbca", "property": "refractive index and optical absorption", "method": {"name": "r²SCAN+rVV10 by independent particles, moved to HSE06's gap, without excitons, local fields, phonons or spin–orbit coupling", "program": "dft", "known_error": "We have no test on magnets, and in our tests on 54 other crystals with direct gaps over 1.2 eV, it missed the refractive index measured below the gap by 3% on average."}, "notes": ["Spin–orbit coupling, which is left out, narrows the band gap by an estimated 0.27 eV, and may move the onsets by as much.", "The onsets share the error of HSE06's gap. In our tests on three rock-salt chalcogenides of divalent europium, HSE06's gap was 1 to 1.5 eV narrower than the measured one, and we have no test on its other compounds.", "Coordinates of k are in the reciprocal axes of the conventional cell.", "The remaining notes are on the crystal's structure and ground state.", "r²SCAN can make the volume of a compound of divalent Eu 5% too small.", "r²SCAN puts europium's filled 4f states too high, so the real gap may be much wider than r²SCAN's.", "With spin–orbit coupling a gap in r²SCAN+rVV10 is usually too narrow, so it needn't be nearer the real one than the gap without.", "r²SCAN+rVV10 can choose the wrong magnetic order, or give one to a crystal that really has none."], "caution": "Some of these results are doubtful; see the notes after them.", "values": {"refractive_index_at_long_wavelengths": 1.97, "electronic_permittivity": 3.88, "refractive_index_at_589_nm": 2.03, "refractive_index_at_589_nm_by_polarisation": {"along a": 2.02, "along b": 2.02, "along c": 2.04}, "birefringence_at_long_wavelengths": 0.018, "birefringence_at_589_nm": 0.02, "abbe_number": 23, "onset_of_direct_absorption_at_1_per_μm_eV": 3.56, "onset_above_band_gap_eV": 0.06, "onset_of_direct_absorption_at_10_per_μm_eV": 3.78, "direct_absorption_at_589_nm_per_μm": 0, "efficiency_of_an_ideal_solar_cell_0.5_μm_thick_by_direct_absorption_percent": 1.0}, "structure": {"cell": {"a": 7.791, "b": 14.913, "c": 8.189}, "sites": [["Eu", "8c", 0.2213, 0.1078, 0.0536], ["I", "8c", 0.0078, 0.0379, 0.7287], ["I", "8c", 0.169, 0.701, 0.3963]], "relaxed_in": "r²SCAN+rVV10", "starting_structure": "a calculated one from the Materials Project"}, "ground_state": {"method": "r²SCAN+rVV10", "program": "dft", "energy_above_hull_meV_per_atom": 6, "magnetic_order": "ferromagnetic"}, "notes_on_the_results": {"notes": ["Every transition is moved up by 2.08 eV, which makes the least direct gap 3.53 eV, as in HSE06. The band gap in HSE06 is 3.51 eV, and without phonons nothing is absorbed between the two.", "The transition across r²SCAN+rVV10's least direct gap, at a point near k = (0, 0, 0.25), is weak: its Kane energy 2|p|²/m is 0.22 eV, as a mean over polarisations (0.17 along a, 0.23 along b and 0.25 along c). That is summed over the 56 transitions within about 0.03 eV of the lowest. No transition at that point up to 3.0 eV higher has a mean Kane energy of 1 eV.", "The polarisations' onsets lie close together: their spread, from where one reaches 1 per μm to where all do, is 0.01 eV.", "Up to 11 eV, the mean ε₂, smoothed by 0.1 eV, has peaks of 1.4 at 3.9 eV, 0.76 at 5.1 eV and 7.6 at 8.4 eV.", "The shift exceeds the gap that it corrects, so the strength of the absorption near the edge is uncertain. Where that absorption is strong, the index is uncertain too, even at long wavelengths. In a magnet one shift for all transitions is crude, and those within an ion's own shell, which colour many such crystals, are missing. If p, d or f levels of I form a band edge, spin–orbit coupling mixes them, which can brighten a weak or forbidden transition, though not one that parity forbids. r²SCAN+rVV10 misplaces the f levels of Eu, so the transitions from or to them are unreliable.", "The remaining notes are on the crystal's structure and ground state.", "The crystal lies 6 meV per atom above another structure of this formula, a measured one (COD 2017368) in space group Pnma.", "The ground state's band edges weren't searched for again with spin–orbit coupling, so its gap with that may be too wide."]}, "run_times": {"this_property": ["HSE06 single point with band energies (24 atoms, 8 k-points, bands at 7 k-points, spin-polarised): 4.3 min on 32 vCPUs (Intel Xeon).", "r²SCAN+rVV10 single point with independent-particle optics (24 atoms, 48 k-points, 24-point k-mesh for the optics, 486 bands, k·p interpolation between the k-points, spin-polarised): 5.2 min on 16 vCPUs (Intel Xeon).", "r²SCAN+rVV10 single point with independent-particle optics (24 atoms, 48 k-points, 1 k-point for the optics, 138 empty bands, spin-polarised): 5.7 min on 16 vCPUs (Intel Xeon).", "Together these used 5.2 vCPU-hours."]}}